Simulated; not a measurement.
{"material": "amorphous Ga₀.₉Y₀.₁O₁.₅ on monolayer WSe₂", "family": "amorphous insulators on monolayer channels", "design": {"channel": "WSe2", "host": "Ga", "guest": "Y", "share": 0.1, "nitrogen": 0}, "what": "one periodic stack of amorphous Ga₀.₉Y₀.₁O₁.₅ and monolayer WSe₂, with two interfaces", "formula": "Ga52W12Y6H8O91Se24", "method": "A stack is periodic, with one perfect trigonal prismatic sheet of 12 formula units between the two faces of a film of the insulator. The film was melted and quenched alone by the learned potential PET-MAD, with every mass set to 25 u, and four hydrogens on each face, which extra anions balance (two H₂O in an oxide). Restraints kept it within 21 Å, the anions apart, and each hydrogen on an anion near its face. That potential, with D3's dispersion, laid the sheet on the film and set the stack's height. Then r²SCAN+rVV10 relaxed its atoms for up to about eight steps at Γ, and r²SCAN at one other k-point lined up the sheet and the film's middle by the potentials at their atoms. The insulator's edges are medians over 6 cells of the glass alone, which PET-MAD quenched and r²SCAN relaxed. They are from PBE0 with 1/ε∞ of exact exchange, in one snapshot of PET-MAD's zero-point and 300 K vibrations. The sheet is cut from the 2H crystal, as r²SCAN+rVV10 relaxes that. Its edges are the free sheet's in HSE06, each moved as spin–orbit coupling moves r²SCAN's. The code is our DFT code, but for the crystal, the spin–orbit shifts and the glass's ε∞, which are VASP's.", "check_against_measurements": {"summary": "This method failed its check, against 20 barriers for holes by photoemission on MoS₂ and WS₂ of one or more layers. A change of insulator was 1.31 eV off (root mean square), where 0.5 was allowed and predicting no change gives 1.28. The values were 1.0 eV off, and the worst, one each of TiO₂ and ZnO, 2.5 eV. Three changes of channel on silica were 0.95 eV off, against 0.57. Six conduction edges by internal photoemission were from 0.4 eV too low to 1.4 eV too high. These figures are from before hydrogen was tethered to the anions in the melt. The channel's gap, which the barrier for electrons subtracts, is unchecked, as are the density, the permittivity and the bonds.", "properties": {}}, "caveats": ["The barriers rest on the dipoles of the film's faces, which the potential and the assumed amount of hydrogen set, and the standard errors leave that out. The potential feels no long-range field, and nothing keeps a film unpolarised. So a stack's barriers are for the film's middle, between faces whose own can differ by 2 eV. An insulator that is grown on a sheet may meet it quite differently, and its screening of the sheet's gap isn't included.", "A stack has a gap if r²SCAN gives it over 0.3 eV at its one k-point. The others are averaged in, and the mean is unsound if they are the majority.", "By our own rule, a cell is partly crystallised if its cations' strongest Bragg peak is over half a perfect crystal's. Glassy ones have 0.15 to 0.4 of it, and some lie between.", "The hybrid's gaps of these glasses can miss those of real films by about 2 eV either way. Silica's is 9.9 eV against a measured 8.9 (Afanas'ev and Stesmans, 2000).", "The quick quench leaves defects in some films, such as molecules of water, or silicon with under four anions."], "this_stack": {"electron_barrier_ev": 0.234, "hole_barrier_ev": 2.872, "r2scan_gap_at_one_k_point_ev": 2.186}, "mean_of_all_stacks": {"electron_barrier_ev": -0.143, "hole_barrier_ev": 3.255, "percent_with_a_gap": 100.0}, "partly_crystallised": false, "strongest_bragg_peak_of_the_cations": 0.21, "closest_pair_across_without_hydrogen": {"atoms": "Se–O", "angstrom": 3.03}, "hydrogens_on_no_anion": 0, "quench_ps": 15.6, "structure_from_learned_potential": {"lattice_angstrom": [[11.424, 0.0, 0.0], [-5.712, 9.894, 0.0], [0.0, 0.0, 25.154]], "sites_fractional": [["W", 0.1663, 0.6528, 0.0607], ["Se", 0.8328, 0.3203, 0.9946], ["Se", 0.8322, 0.3201, 0.1274], ["W", 0.3329, 0.9874, 0.0606], ["Se", 0.0012, 0.6532, 0.9952], ["Se", 0.9998, 0.6541, 0.1269], ["W", 0.1663, 0.1536, 0.0608], ["Se", 0.8339, 0.8202, 0.9939], ["Se", 0.8329, 0.819, 0.1229], ["W", 0.333, 0.4868, 0.0607], ["Se", 0.0011, 0.1564, 0.9945], ["Se", 0.9984, 0.1526, 0.1266], ["W", 0.4999, 0.8203, 0.0597], ["Se", 0.1662, 0.4863, 0.9947], ["Se", 0.1662, 0.4871, 0.1271], ["W", 0.4982, 0.3187, 0.0619], ["Se", 0.1675, 0.9884, 0.9941], ["Se", 0.166, 0.9867, 0.1269], ["W", 0.6638, 0.6516, 0.0594], ["Se", 0.3336, 0.3195, 0.9954], ["Se", 0.3317, 0.3201, 0.1276], ["W", 0.8332, 0.9889, 0.0593], ["Se", 0.4981, 0.6525, 0.9935], ["Se", 0.5002, 0.6545, 0.1262], ["W", 0.6659, 0.1539, 0.0608], ["Se", 0.3325, 0.8203, 0.9943], ["Se", 0.3331, 0.8198, 0.1258], ["W", 0.8326, 0.4862, 0.0612], ["Se", 0.4995, 0.154, 0.9947], ["Se", 0.4993, 0.1525, 0.1275], ["W", 0.0025, 0.821, 0.0599], ["Se", 0.6631, 0.4828, 0.9954], ["Se", 0.6662, 0.4883, 0.127], ["W", 0.9991, 0.3206, 0.0611], ["Se", 0.666, 0.9884, 0.9936], ["Se", 0.6664, 0.9864, 0.126], ["O", 0.6414, 0.2003, 0.8549], ["O", 0.6896, 0.2978, 0.3113], ["O", 0.0625, 0.4471, 0.4353], ["Ga", 0.6312, 0.7877, 0.8155], ["Ga", 0.8471, 0.5777, 0.7048], ["O", 0.5787, 0.1558, 0.581], ["O", 0.1284, 0.0506, 0.4954], ["Ga", 0.7338, 0.2481, 0.4221], ["O", 0.0089, 0.2274, 0.7994], ["Ga", 0.7852, 0.0113, 0.6282], ["O", 0.6026, 0.7029, 0.75], ["O", 0.1367, 0.7121, 0.5243], ["O", 0.9744, 0.0919, 0.5997], ["O", 0.5543, 0.137, 0.4058], ["O", 0.8067, 0.2049, 0.4804], ["O", 0.6734, 0.4238, 0.665], ["Ga", 0.6909, 0.1652, 0.6947], ["Ga", 0.7813, 0.242, 0.5586], ["Ga", 0.3936, 0.4931, 0.8476], ["Ga", 0.9596, 0.7238, 0.6189], ["O", 0.2223, 0.1946, 0.783], ["O", 0.447, 0.5425, 0.6454], ["O", 0.9007, 0.0442, 0.4331], ["Ga", 0.169, 0.8965, 0.5127], ["Ga", 0.719, 0.4648, 0.5947], ["O", 0.4138, 0.802, 0.5969], ["O", 0.6857, 0.5691, 0.466], ["Ga", 0.8503, 0.2878, 0.3028], ["Ga", 0.4884, 0.9829, 0.61], ["O", 0.6205, 0.9919, 0.6645], ["Ga", 0.9639, 0.9147, 0.4338], ["Y", 0.9486, 0.8512, 0.3034], ["Ga", 0.1841, 0.62, 0.4689], ["O", 0.9665, 0.9551, 0.7781], ["Ga", 0.1346, 0.215, 0.8458], ["O", 0.1131, 0.0791, 0.2904], ["O", 0.2347, 0.9328, 0.7714], ["O", 0.0919, 0.6647, 0.4116], ["O", 0.2415, 0.5602, 0.5281], ["Ga", 0.2877, 0.1596, 0.3136], ["Ga", 0.002, 0.9974, 0.5487], ["O", 0.8634, 0.0062, 0.3274], ["O", 0.3689, 0.0757, 0.2834], ["Ga", 0.7796, 0.0253, 0.4951], ["Ga", 0.6439, 0.0778, 0.8133], ["O", 0.4136, 0.8755, 0.2528], ["O", 0.1222, 0.2853, 0.3723], ["O", 0.507, 0.6483, 0.4075], ["O", 0.7419, 0.5166, 0.7655], ["Ga", 0.593, 0.5392, 0.762], ["O", 0.5389, 0.4056, 0.5655], ["O", 0.312, 0.8594, 0.3478], ["O", 0.7365, 0.974, 0.8147], ["O", 0.1688, 0.5526, 0.6336], ["O", 0.9784, 0.3459, 0.5719], ["O", 0.7372, 0.0572, 0.5633], ["O", 0.7848, 0.4273, 0.4137], ["Ga", 0.4009, 0.1287, 0.4319], ["Ga", 0.6593, 0.6324, 0.4023], ["O", 0.0303, 0.4339, 0.713], ["Ga", 0.1338, 0.3787, 0.5409], ["O", 0.8408, 0.2131, 0.3752], ["O", 0.4065, 0.2176, 0.4944], ["O", 0.1883, 0.6628, 0.8283], ["Ga", 0.9532, 0.344, 0.7731], ["O", 0.8147, 0.8896, 0.2384], ["Ga", 0.2323, 0.6829, 0.5806], ["O", 0.4589, 0.6869, 0.8446], ["O", 0.2531, 0.3625, 0.8828], ["O", 0.5497, 0.6569, 0.5266], ["O", 0.0581, 0.8904, 0.5824], ["O", 0.7802, 0.4012, 0.5401], ["O", 0.4572, 0.3834, 0.7307], ["O", 0.6988, 0.8241, 0.6221], ["Ga", 0.8818, 0.0629, 0.7669], ["Y", 0.5425, 0.0644, 0.3181], ["O", 0.7632, 0.7783, 0.8593], ["O", 0.8062, 0.646, 0.5677], ["O", 0.4928, 0.9325, 0.7855], ["O", 0.5861, 0.4891, 0.3565], ["Ga", 0.4469, 0.1976, 0.5641], ["O", 0.2464, 0.3103, 0.5634], ["O", 0.7988, 0.8021, 0.3891], ["O", 0.8517, 0.6171, 0.3178], ["O", 0.0875, 0.255, 0.4866], ["O", 0.3689, 0.412, 0.463], ["O", 0.146, 0.7654, 0.637], ["Ga", 0.7372, 0.9348, 0.385], ["O", 0.3586, 0.7436, 0.4459], ["Ga", 0.7237, 0.45, 0.3466], ["O", 0.9912, 0.7982, 0.4755], ["O", 0.8666, 0.7311, 0.6759], ["Y", 0.7079, 0.4059, 0.8412], ["O", 0.3123, 0.0012, 0.5666], ["O", 0.331, 0.2025, 0.385], ["Ga", 0.7167, 0.746, 0.5619], ["Ga", 0.2186, 0.9547, 0.6322], ["Ga", 0.1427, 0.0216, 0.7538], ["O", 0.7817, 0.1853, 0.7587], ["Ga", 0.0949, 0.5258, 0.3663], ["Ga", 0.992, 0.2535, 0.4264], ["O", 0.9588, 0.2236, 0.2659], ["O", 0.5745, 0.8923, 0.3498], ["O", 0.3484, 0.3399, 0.2921], ["Ga", 0.0655, 0.1314, 0.662], ["Ga", 0.149, 0.6416, 0.6929], ["Ga", 0.4021, 0.7577, 0.3708], ["O", 0.3764, 0.9841, 0.6667], ["Ga", 0.5041, 0.7336, 0.4715], ["O", 0.0727, 0.9166, 0.377], ["O", 0.8323, 0.896, 0.5201], ["O", 0.897, 0.0721, 0.694], ["O", 0.5463, 0.172, 0.7279], ["O", 0.8245, 0.5861, 0.8895], ["O", 0.2766, 0.5816, 0.3522], ["O", 0.9122, 0.5373, 0.6371], ["Ga", 0.3571, 0.376, 0.621], ["O", 0.702, 0.1106, 0.2618], ["Ga", 0.0369, 0.1716, 0.318], ["Ga", 0.5238, 0.4832, 0.5033], ["O", 0.0465, 0.0598, 0.8838], ["O", 0.8066, 0.2543, 0.6418], ["O", 0.9775, 0.4674, 0.3128], ["Ga", 0.9493, 0.9043, 0.8495], ["O", 0.3048, 0.4896, 0.7815], ["Ga", 0.9785, 0.4129, 0.6395], ["O", 0.3244, 0.7277, 0.7234], ["Ga", 0.117, 0.7553, 0.7977], ["O", 0.0285, 0.6601, 0.738], ["Ga", 0.4012, 0.9727, 0.7375], ["Ga", 0.1791, 0.8453, 0.3957], ["Ga", 0.5119, 0.2877, 0.6879], ["Ga", 0.265, 0.8853, 0.2755], ["O", 0.2021, 0.3036, 0.6744], ["O", 0.1415, 0.0262, 0.6808], ["O", 0.9215, 0.4326, 0.8271], ["O", 0.3867, 0.2273, 0.633], ["Y", 0.3546, 0.4305, 0.375], ["Y", 0.88, 0.574, 0.4805], ["Y", 0.5056, 0.7346, 0.6678], ["Ga", 0.2813, 0.3491, 0.7397], ["Ga", 0.3283, 0.6698, 0.7925], ["O", 0.5487, 0.4873, 0.8344], ["Ga", 0.2474, 0.2413, 0.4921], ["O", 0.6404, 0.9052, 0.4535], ["O", 0.2822, 0.9501, 0.4516], ["O", 0.0914, 0.812, 0.265], ["O", 0.0177, 0.7859, 0.8489], ["Ga", 0.8091, 0.0401, 0.2604], ["H", 0.8016, 0.8632, 0.2014], ["H", 0.4382, 0.9014, 0.2162], ["H", 0.4392, 0.3807, 0.2785], ["H", 0.9221, 0.5975, 0.306], ["H", 0.9416, 0.6955, 0.8655], ["H", 0.7518, 0.6916, 0.8719], ["H", 0.0093, 0.5105, 0.8365], ["H", 0.8571, 0.5882, 0.925]]}, "structure_after_r2scan": {"lattice_angstrom": [[11.424, 0.0, 0.0], [-5.712, 9.894, 0.0], [0.0, 0.0, 25.154]], "sites_fractional": [["W", 0.1534, 0.5969, 0.0622], ["Se", 0.82, 0.265, 0.9955], ["Se", 0.819, 0.2651, 0.1289], ["W", 0.3194, 0.9314, 0.0618], ["Se", 0.9881, 0.5977, 0.9963], ["Se", 0.9867, 0.5977, 0.1287], ["W", 0.1525, 0.0976, 0.0622], ["Se", 0.821, 0.7667, 0.996], ["Se", 0.819, 0.7619, 0.1268], ["W", 0.3189, 0.4306, 0.0617], ["Se", 0.9861, 0.0996, 0.9963], ["Se", 0.9866, 0.0991, 0.1288], ["W", 0.4865, 0.7644, 0.0612], ["Se", 0.1523, 0.4306, 0.9954], ["Se", 0.1537, 0.4313, 0.1291], ["W", 0.4849, 0.2631, 0.0621], ["Se", 0.1532, 0.9322, 0.9952], ["Se", 0.1534, 0.9315, 0.1288], ["W", 0.6515, 0.5965, 0.061], ["Se", 0.3184, 0.2632, 0.9954], ["Se", 0.3191, 0.2644, 0.1286], ["W", 0.8198, 0.9328, 0.0621], ["Se", 0.4849, 0.5968, 0.9945], ["Se", 0.4863, 0.5977, 0.1277], ["W", 0.6528, 0.0986, 0.0619], ["Se", 0.3191, 0.7643, 0.9953], ["Se", 0.32, 0.7641, 0.1278], ["W", 0.8193, 0.431, 0.0621], ["Se", 0.4858, 0.0974, 0.9953], ["Se", 0.486, 0.0976, 0.1287], ["W", 0.9884, 0.7654, 0.062], ["Se", 0.6508, 0.4282, 0.9954], ["Se", 0.6519, 0.431, 0.1281], ["W", 0.9863, 0.2658, 0.0626], ["Se", 0.6536, 0.9323, 0.9952], ["Se", 0.6517, 0.9315, 0.128], ["O", 0.6452, 0.2131, 0.8542], ["O", 0.6925, 0.3091, 0.3113], ["O", 0.0645, 0.4589, 0.4354], ["Ga", 0.6367, 0.8007, 0.816], ["Ga", 0.8516, 0.5928, 0.705], ["O", 0.5824, 0.1684, 0.5797], ["O", 0.1322, 0.064, 0.4954], ["Ga", 0.7361, 0.2607, 0.4218], ["O", 0.0129, 0.2407, 0.7999], ["Ga", 0.7897, 0.0237, 0.6282], ["O", 0.607, 0.7174, 0.7498], ["O", 0.141, 0.7262, 0.5242], ["O", 0.9786, 0.1051, 0.5996], ["O", 0.5566, 0.1496, 0.4053], ["O", 0.8072, 0.2171, 0.4806], ["O", 0.6751, 0.4391, 0.6643], ["Ga", 0.6945, 0.178, 0.6947], ["Ga", 0.7846, 0.2553, 0.5587], ["Ga", 0.3989, 0.5088, 0.8472], ["Ga", 0.9636, 0.7383, 0.6189], ["O", 0.2259, 0.2084, 0.7816], ["O", 0.4502, 0.555, 0.646], ["O", 0.9033, 0.0571, 0.4328], ["Ga", 0.1716, 0.9099, 0.5124], ["Ga", 0.7225, 0.479, 0.5944], ["O", 0.4175, 0.8149, 0.5966], ["O", 0.6889, 0.5825, 0.466], ["Ga", 0.8526, 0.2983, 0.3021], ["Ga", 0.4932, 0.9963, 0.6093], ["O", 0.6251, 0.005, 0.6641], ["Ga", 0.9647, 0.926, 0.4331], ["Y", 0.9511, 0.8627, 0.3022], ["Ga", 0.1869, 0.6328, 0.4686], ["O", 0.9708, 0.9679, 0.7777], ["Ga", 0.1415, 0.2292, 0.8454], ["O", 0.1157, 0.0898, 0.2897], ["O", 0.2383, 0.945, 0.7707], ["O", 0.0943, 0.677, 0.4114], ["O", 0.2439, 0.5724, 0.5279], ["Ga", 0.2899, 0.1709, 0.3134], ["Ga", 0.0052, 0.011, 0.5483], ["O", 0.8663, 0.0178, 0.3267], ["O", 0.3708, 0.0866, 0.2835], ["Ga", 0.7824, 0.0388, 0.4948], ["Ga", 0.6483, 0.0905, 0.8129], ["O", 0.4159, 0.8861, 0.254], ["O", 0.1252, 0.2981, 0.3717], ["O", 0.5099, 0.661, 0.4073], ["O", 0.7455, 0.5288, 0.7651], ["Ga", 0.5976, 0.5532, 0.7612], ["O", 0.5417, 0.4192, 0.565], ["O", 0.3153, 0.8728, 0.3483], ["O", 0.7407, 0.987, 0.8144], ["O", 0.1725, 0.5671, 0.6337], ["O", 0.9818, 0.359, 0.5721], ["O", 0.7419, 0.0705, 0.5635], ["O", 0.7871, 0.4398, 0.4135], ["Ga", 0.4033, 0.1412, 0.4314], ["Ga", 0.6618, 0.6443, 0.402], ["O", 0.0329, 0.4469, 0.7131], ["Ga", 0.1363, 0.3908, 0.5406], ["O", 0.8428, 0.2244, 0.3753], ["O", 0.4103, 0.231, 0.4939], ["O", 0.1925, 0.6757, 0.8276], ["Ga", 0.9567, 0.357, 0.7735], ["O", 0.8222, 0.9044, 0.2362], ["Ga", 0.236, 0.6961, 0.5803], ["O", 0.4639, 0.7017, 0.8444], ["O", 0.2612, 0.3756, 0.8823], ["O", 0.5526, 0.6698, 0.5261], ["O", 0.0617, 0.9042, 0.5818], ["O", 0.7842, 0.4153, 0.5401], ["O", 0.4613, 0.3962, 0.7308], ["O", 0.7021, 0.8366, 0.6216], ["Ga", 0.8867, 0.0762, 0.7671], ["Y", 0.5453, 0.0764, 0.3176], ["O", 0.7687, 0.7931, 0.8598], ["O", 0.81, 0.6602, 0.5677], ["O", 0.4979, 0.9453, 0.7848], ["O", 0.5872, 0.4996, 0.3571], ["Ga", 0.4506, 0.2108, 0.5634], ["O", 0.25, 0.3233, 0.563], ["O", 0.8002, 0.8146, 0.389], ["O", 0.8517, 0.6286, 0.317], ["O", 0.0894, 0.267, 0.4865], ["O", 0.3711, 0.4247, 0.4625], ["O", 0.1495, 0.7799, 0.6369], ["Ga", 0.7403, 0.9486, 0.3844], ["O", 0.3613, 0.7565, 0.446], ["Ga", 0.7248, 0.4613, 0.3461], ["O", 0.9938, 0.8106, 0.4749], ["O", 0.8717, 0.7465, 0.6761], ["Y", 0.7073, 0.4173, 0.8413], ["O", 0.3162, 0.0153, 0.566], ["O", 0.3322, 0.2142, 0.3849], ["Ga", 0.7199, 0.7591, 0.561], ["Ga", 0.223, 0.9688, 0.6317], ["Ga", 0.1472, 0.035, 0.7533], ["O", 0.7858, 0.198, 0.7584], ["Ga", 0.0966, 0.538, 0.3662], ["Ga", 0.9956, 0.266, 0.4256], ["O", 0.962, 0.2353, 0.2655], ["O", 0.577, 0.9048, 0.3498], ["O", 0.3445, 0.3503, 0.2924], ["Ga", 0.0697, 0.1455, 0.6618], ["Ga", 0.1529, 0.6565, 0.6927], ["Ga", 0.4042, 0.7713, 0.3708], ["O", 0.3807, 0.9965, 0.6659], ["Ga", 0.5073, 0.7468, 0.4709], ["O", 0.0738, 0.9284, 0.3766], ["O", 0.8358, 0.9096, 0.5197], ["O", 0.9014, 0.0856, 0.694], ["O", 0.5496, 0.1842, 0.727], ["O", 0.823, 0.5974, 0.8898], ["O", 0.2788, 0.5947, 0.3526], ["O", 0.9156, 0.5515, 0.6373], ["Ga", 0.3617, 0.3893, 0.6205], ["O", 0.7055, 0.1214, 0.2621], ["Ga", 0.0413, 0.1841, 0.3172], ["Ga", 0.5262, 0.496, 0.5027], ["O", 0.0565, 0.073, 0.8823], ["O", 0.8086, 0.2696, 0.6416], ["O", 0.9789, 0.4779, 0.313], ["Ga", 0.9545, 0.917, 0.8493], ["O", 0.3108, 0.5058, 0.7805], ["Ga", 0.9819, 0.4268, 0.6397], ["O", 0.3291, 0.7462, 0.7231], ["Ga", 0.1207, 0.7683, 0.7979], ["O", 0.0323, 0.6741, 0.7379], ["Ga", 0.4028, 0.9795, 0.7365], ["Ga", 0.1807, 0.8577, 0.3954], ["Ga", 0.5159, 0.3008, 0.6878], ["Ga", 0.2675, 0.8963, 0.2756], ["O", 0.2063, 0.3176, 0.6738], ["O", 0.1461, 0.0403, 0.6803], ["O", 0.9225, 0.4451, 0.8268], ["O", 0.391, 0.2404, 0.6326], ["Y", 0.3579, 0.4445, 0.3744], ["Y", 0.8824, 0.5862, 0.4799], ["Y", 0.5102, 0.7478, 0.6678], ["Ga", 0.2862, 0.3641, 0.7391], ["Ga", 0.3345, 0.6858, 0.7923], ["O", 0.5539, 0.5037, 0.8335], ["Ga", 0.2502, 0.2542, 0.4916], ["O", 0.6435, 0.9181, 0.4534], ["O", 0.2841, 0.963, 0.4513], ["O", 0.0933, 0.8198, 0.2668], ["O", 0.0186, 0.7953, 0.8485], ["Ga", 0.8135, 0.0521, 0.2593], ["H", 0.8021, 0.8742, 0.1998], ["H", 0.4401, 0.9005, 0.217], ["H", 0.4217, 0.3907, 0.2692], ["H", 0.9224, 0.6099, 0.3048], ["H", 0.9425, 0.7057, 0.8655], ["H", 0.7571, 0.7064, 0.8731], ["H", 0.0096, 0.5224, 0.8371], ["H", 0.8525, 0.5978, 0.9257]]}, "definitions": "The barrier for holes is the channel's valence edge less the insulator's, and that for electrons is the insulator's conduction edge less the channel's. By our own rule, the glass's valence edge passes over one filled level for every 20 anions, which in oxides usually puts it 0.2 to 0.7 eV under the highest, and with nitrogen can put it further. Its conduction edge passes over up to as many empty levels that are spread over fewer than ten atoms.", "run_times": ["r²SCAN and HSE06 on the channel in our DFT code, 2 runs (3 to 12 atoms): 24 to 45 s each on 16 vCPUs (AMD EPYC, Intel Xeon).", "melt, quench and vibrations of the glass with PET-MAD, 6 runs (120 atoms): 2,027 to 2,249 s each on 4 vCPUs (AMD EPYC).", "r²SCAN relaxation of the glass in our DFT code, 6 runs (120 atoms): 120 to 262 s each on 16 vCPUs (AMD EPYC).", "levels of the glass in our DFT code, once with HSE06 and twice with dielectric-dependent PBE0, 6 runs (120 atoms): 415 to 576 s each on 16 vCPUs (AMD EPYC, Intel Xeon).", "melt and quench of the film with PET-MAD, 16 runs (157 atoms): 1,183 to 3,235 s each on 4 vCPUs (AMD EPYC, Intel Xeon).", "relaxation of the sheet on the film with PET-MAD and D3, 16 runs (193 atoms): 450 to 908 s each on 4 vCPUs (AMD EPYC).", "r²SCAN+rVV10 relaxation of the stack in our DFT code, 16 runs (193 atoms): 82 to 272 s each on 16 vCPUs (AMD EPYC, Intel Xeon)."]}